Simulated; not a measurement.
{"formula": "K2LiGaF6", "space_group": "Fm-3m", "property": "refractive index and optical absorption", "method": {"name": "r²SCAN by independent particles, moved to HSE06's gap, without excitons, local fields, phonons or spin–orbit coupling", "program": "dft", "known_error": "In our tests on 54 crystals with direct gaps over 1.2 eV, it missed the refractive index measured below the gap by 3% on average, while Abbe numbers were about a quarter too high, and absorption near the edge was often only half the measured."}, "notes": ["The onsets rest on HSE06's gap, which is too narrow in such halides, and leave out excitons, which lower a real edge and so take back part of that error. In our tests on five, that gap lay from 1.5 eV under the measured edge of absorption to 0.3 above it.", "The remaining notes are on the crystal's structure and ground state.", "The gap of a halide in r²SCAN is typically 25 to 35% too narrow, by our tests."], "values": {"refractive_index_at_long_wavelengths": 1.44, "electronic_permittivity": 2.07, "refractive_index_at_589_nm": 1.45, "abbe_number": 120, "onset_of_direct_absorption_at_1_per_μm_eV": 9.4, "onset_above_band_gap_eV": 0.37, "onset_of_direct_absorption_at_10_per_μm_eV": 9.65, "direct_absorption_at_589_nm_per_μm": 0, "efficiency_of_an_ideal_solar_cell_0.5_μm_thick_by_direct_absorption_percent": 0.0}, "structure": {"cell": {"a": 7.926}, "sites": [["K", "8c", 0.25, 0.25, 0.25], ["Li", "4a", 0, 0, 0], ["Ga", "4b", 0.5, 0.5, 0.5], ["F", "24e", 0.2604, 0, 0]], "relaxed_in": "r²SCAN", "starting_structure": "a calculated one from the Materials Project"}, "ground_state": {"method": "r²SCAN", "program": "dft", "energy_above_hull_meV_per_atom": 0, "magnetic_order": "none"}, "notes_on_the_results": {"notes": ["Every transition is moved up by 1.44 eV, which makes the least direct gap 9.03 eV, as in HSE06. That is also its band gap.", "The transition across r²SCAN's least direct gap, at Γ, is forbidden or nearly so: its Kane energy 2|p|²/m is under 0.01 eV. The first transition at that point whose mean Kane energy is 1 eV or more lies 0.38 eV higher.", "Direct absorption that is under 1 per μm, but can still matter in a thick piece, begins at the least direct gap of 9.03 eV.", "Up to 16 eV, the mean ε₂, smoothed by 0.1 eV, has peaks of 1.2 at 10.8 eV, 2.4 at 13.6 eV and 2.2 at 14.2 eV."]}, "run_times": {"this_property": ["HSE06 single point (10 atoms, 4×4×4 k-mesh): 18 s on 16 vCPUs (Intel Xeon).", "r²SCAN single point with independent-particle optics (10 atoms, 5×5×5 k-mesh, 72 bands, k·p interpolation between the k-points): 10 s on 4 vCPUs (AMD EPYC).", "r²SCAN single point with independent-particle optics (10 atoms, 5×5×5 k-mesh, 1 k-point for the optics, 24 empty bands): 9 s on 4 vCPUs (AMD EPYC).", "Together these used 6.1 vCPU-minutes."]}}